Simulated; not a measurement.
{"formula": "RbUCl6", "space_group": "R-3m", "property": "magnetic ordering temperature, exchange couplings and magnons", "method": {"name": "r²SCAN+U (U = 1 eV on uranium) fit to collinear orders' energies, with a classical Monte Carlo", "program": "The DFT code and UppASD 6.0.2", "known_error": "Our tests had too few crystals with such spins to give its error."}, "notes": ["These values belong to the calculated collinear order, which may well not be the real one, and another order would have others.", "The couplings are from the energies of collinear orders, with the relaxed crystal held. 12 runs were made, in cells of up to 32 atoms. The k-meshes have 12 to 24 points.", "The Curie–Weiss temperature is much rougher than an ordering temperature, and can have the wrong sign where couplings compete.", "With the same couplings, quantum spins S would have mean-field and Curie–Weiss temperatures (S + 1)/S times as large as these classical ones.", "With a U the couplings and magnons may still be too strong. Classical spins order too low, which can hide that in the temperature.", "The remaining notes are on the crystal's structure and ground state.", "The ground state's moments on uranium are the spins alone, without the orbital moments that spin–orbit coupling brings. The real moments on uranium, and their order, may be quite different, or they may vanish.", "In our tests on UO₂, CeO₂ and CeF₃, the gap in r²SCAN+U was about 1 to 3 eV too narrow (against the measured gaps in Chen and Kaltsoyannis, J. Phys. Chem. C 126, 11426, 2022; Lukens et al., Chemical Science, 2023; and Itoh et al., Journal of Luminescence, 2009).", "With spin–orbit coupling a gap in r²SCAN+U is usually too narrow, so it needn't be nearer the real one than the gap without.", "r²SCAN+U can choose the wrong magnetic order, or give one to a crystal that really has none."], "caution": "Some of these results are doubtful; see the notes after them.", "structure": {"cell": {"a": 9.908, "c": 9.108}, "sites": [["Rb", "3a", 0, 0, 0], ["U", "3b", 0, 0, 0.5], ["Cl", "18h", 0.1192, 0.8808, 0.6639]], "relaxed_in": "r²SCAN+U (U = 1 eV on uranium)", "starting_structure": "a calculated one from the Alexandria database"}, "values": {"neel_temperature_K": null}, "ground_state": {"method": "r²SCAN+U", "program": "dft", "energy_above_hull_meV_per_atom": 6, "magnetic_order": "antiferromagnetic"}, "notes_on_the_results": {"notes": ["Because of the f moments of U, none of the figures below is given as a value.", "They are fitted to E = −Σ J e·e over pairs of unit vectors, so a positive J favours parallel spins. There are 3 couplings, out to 9.1 Å, which take in those of longer bonds. Of the couplings, 1 is too small to tell from none, and taken as none. The fit misses the energies by 0.00 meV per spin, where those energies span 0.81 meV per spin. The spins are U 1.0 μB, by the orders' net moments. Spin–orbit coupling is left out, and the functional describes the f moments of U badly, so what follows may be far from the truth. One of the orders lies 0.23 meV per spin below the calculated order.", "The chief couplings in meV, each with the first atom's number of such neighbours and how their spins lie: U–U −0.02 (6 at 6.48 Å, 67% opposed), −0.13 (6 at 8.34 Å, 67% opposed).", "All of one atom's couplings add up to: U +0.29 meV. In such a sum each counts as positive where it favours this order. In the model, parallel spins lie 0.57 meV per spin above this order, with the structure held.", "Cooled in UppASD, the model ends in another collinear order, 0.24 meV per spin below this order. That gain is 62.4% of the cooled state's energy. In that state the U–U pairs at 6.48 Å that are opposed in this order have a mean cosine of 0.00, and the U–U pairs at 8.34 Å that are parallel in this order have a mean cosine of −1.00.", "In a classical Monte Carlo (UppASD) the cooled state orders at 2.1 K, against 3.0 K in mean field. That state isn't the collinear order that was calculated. The order's stiffness depends on distant couplings, which stand in for all longer ones, so the Monte Carlo's figure is rough. The Curie–Weiss temperature is −3.3 K for these classical spins.", "The remaining notes are on the crystal's structure and ground state.", "The crystal's relaxation began in space group C2/m with 8 atoms in the primitive cell, and ended within 0.03 Å of the higher symmetry of space group R-3m.", "The crystal lies 6 meV per atom above another structure of this formula, one from our own calculations in space group R-3."]}, "run_times": {"this_property": ["r²SCAN+U single point, 6 runs (16 atoms, spin-polarised): from 16 s to 27 s (both of those: 24 k-points) on 4 vCPUs (AMD EPYC), summing to 2.2 min.", "r²SCAN+U single point, 6 runs (32 atoms, 12 k-points, spin-polarised): 33 to 76 s each on 16 vCPUs, summing to 5.5 min.", "UppASD, classical Heisenberg Monte Carlo temperature scan with the model's ground state (2 spins and 12 couplings per cell, supercells of some thousands of spins): 17 s on 16 vCPUs (Intel Xeon).", "Together these used 1.7 vCPU-hours."]}}